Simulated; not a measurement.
{"formula": "CsRb4I5", "space_group": "R-3m", "property": "spin–orbit splittings at the band edges", "method": {"name": "r²SCAN with spin–orbit coupling", "program": "dft", "known_error": "In our tests on 11 semiconductors with no atom heavier than tellurium, r²SCAN's split-off energies were typically 5% under the measured ones (in Carrier and Wei, arXiv:cond-mat/0403409), while its gaps are usually too narrow, and its spin splittings have had only one test against measurement (Sakano et al., arXiv:1205.3005)."}, "notes": ["The bands, and so the gap, were made self-consistent with spin–orbit coupling, with no atom moved.", "The crystal has an inversion, which with time reversal keeps every level twofold, so no band's spins are split.", "The remaining notes are on the crystal's structure and ground state.", "The gap of a halide in r²SCAN+rVV10 is typically 25 to 35% too narrow, by our tests.", "With spin–orbit coupling a gap in r²SCAN+rVV10 is usually too narrow, so it needn't be nearer the real one than the gap without."], "caution": "Some of these results are doubtful; see the notes after them.", "structure": {"cell": {"a": 5.209, "c": 64.032}, "sites": [["Cs", "3a", 0, 0, 0], ["Rb", "6c", 0, 0, 0.1992], ["Rb", "6c", 0, 0, 0.4024], ["I", "3b", 0, 0, 0.5], ["I", "6c", 0, 0, 0.1016], ["I", "6c", 0, 0, 0.2968]], "relaxed_in": "r²SCAN+rVV10", "starting_structure": "a calculated one from the Alexandria database"}, "values": {"r²SCAN_gap_without_the_coupling_eV": 4.53, "r²SCAN_gap_with_the_coupling_eV": 4.22, "valence_top_at": "Γ", "conduction_bottom_at": "Γ", "valence_spin_splitting_meV": 0, "valence_spin_splitting_coefficient_α_eV_Å": 0, "conduction_spin_splitting_meV": 0, "conduction_spin_splitting_coefficient_α_eV_Å": 0}, "ground_state": {"method": "r²SCAN+rVV10", "program": "dft", "energy_above_hull_meV_per_atom": 9, "magnetic_order": "none"}, "notes_on_the_results": {"notes": ["Without the coupling, the valence edge at Γ has three levels within 9.0 meV. With it, the second pair of levels there lies 6.4 meV lower than the first, and the third 143 meV lower. The closest fit to one threefold level has a split-off energy of 140 meV. That doesn't count as a value, since without the coupling another level lies only 124 meV beyond them, and may be among those pairs.", "Without the coupling, the conduction edge isn't a threefold level that lies clear of the other bands, so it gets no split-off energy."]}, "run_times": {"this_property": ["r²SCAN single point, 2 runs (10 atoms): 12 s (25 k-points) and 24 s (100 k-points) on 4 vCPUs (Intel Xeon).", "r²SCAN single point with band energies, 2 runs (10 atoms, 25 k-points): 14 s (bands at 3 k-points) and 19 s (bands at 20 k-points) on 4 vCPUs (Intel Xeon).", "r²SCAN+SOC single point with band energies (10 atoms, 25 k-points, with a search for the band edges over many further k-points): 13 s on 16 vCPUs (Intel Xeon).", "Together these used 8.1 vCPU-minutes."]}}